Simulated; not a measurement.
{"formula": "FrZnVP6O18", "space_group": "P1", "property": "orbital make-up of the electronic states", "method": {"name": "r²SCAN+U (U = 1 eV on V), with Löwdin's projections of the states", "program": "our DFT code", "known_error": "In our tests on eleven compounds of Cr to Ni, VASP's U, which acts on other orbitals than our DFT code's, gave the d states 1 to 9 points more of the valence edge, in one made the lowest empty state another band's, and moved the d states' centre up by up to 0.4 eV and the anion's p down by up to 0.6 in the five where those were compared, while another choice of orbitals often changes a share by 10 to 60% of itself."}, "notes": ["Our DFT code projects the states on free atoms' orbitals, made orthogonal by Löwdin's method, and our own script averages over energy, so counts and shares are approximate.", "A shell's centre is the mean energy of the middle 80% of its filled states, over all its element's atoms, and its marks are the means around their 10% and 90% points. Its count includes its share of the bonds, so a formally empty shell has one too.", "In our tests against measurement (in arXiv:1505.05245 and arXiv:2007.11150), r²SCAN put the d states of Zn and Cd 1.6 to 3.2 eV too high.", "Energies are from the valence-band top, and states are counted down to −12 eV, or −17 for Zn 3d. A shell may have gaps between its marks, so its centre is a mean and needn't be a level. Weight in a distant band can pull a mark far out, and the centre too.", "The U lowers the filled states of the shell that it acts on and raises the empty ones, so these figures depend on its size.", "The shares of the highest filled and the lowest empty state are means over any states that are degenerate with them. Those within 0.3 eV can differ, since a flatter band nearby can outweigh that state.", "The rest of the states lies in shells that aren't named, such as most elements' outer s, or in no orbital, as between the atoms. Most metals' empty p shells aren't projected on, so their neighbours' counts and shares take in part of that weight.", "The values leave out spin–orbit coupling.", "The remaining notes are on the crystal's structure and ground state.", "Nearly all the compounds of Fr from which the hull is built are copies of like elements' compounds, so a missing competing phase is likelier than usual.", "In our tests on oxides, the gap in r²SCAN with a U missed measured ones by 0.5 eV on average, and was about as often too wide as too narrow.", "r²SCAN+U can choose the wrong magnetic order, or give one to a crystal that really has none."], "caution": "Some of these results are doubtful; see the notes after them.", "values": {"filled_shells": {"Zn 3d": {"electrons_per_atom": 10.0, "centre_eV": -4.01, "lower_mark_eV": -5.9, "upper_mark_eV": -1.9}, "V 3d": {"electrons_per_atom": 3.0, "centre_eV": -2.14, "lower_mark_eV": -6.9, "upper_mark_eV": 0.0}, "P 3p": {"electrons_per_atom": 1.0, "centre_eV": -6.61, "lower_mark_eV": -10.0, "upper_mark_eV": -3.0}, "O 2p": {"electrons_per_atom": 4.8, "centre_eV": -4.3, "lower_mark_eV": -7.7, "upper_mark_eV": -2.0}}, "shares_within_0.3_eV_of_the_valence_band_top_percent": {"V 3d": 75, "O 2p": 22, "P 3p": 1, "the rest": 2}, "shares_within_0.3_eV_of_the_conduction_band_bottom_percent": {"V 3d": 87, "O 2p": 10, "P 3p": 1, "the rest": 2}, "shares_of_the_highest_filled_state_percent": {"V 3d": 72, "O 2p": 25, "P 3p": 1, "the rest": 2}, "shares_of_the_lowest_empty_state_percent": {"V 3d": 87, "O 2p": 9, "P 3p": 1, "the rest": 2}, "other_spins_edge_below_the_valence_band_top_eV": 1.15, "other_spins_edge_above_the_conduction_band_bottom_eV": 1.24, "top_and_bottom_have_opposite_spins": false}, "structure": {"cell": {"a": 6.342, "b": 8.481, "c": 8.446, "alpha": 104.78, "beta": 102.9, "gamma": 104.53}, "sites": [["Fr", "1a", -0.0274, 0.0133, 0.0097], ["Zn", "1a", 0.4593, 0.8334, 0.2644], ["V", "1a", 0.444, 0.2735, 0.8158], ["P", "1a", 0.3527, 0.6472, 0.854], ["P", "1a", 0.346, 0.8677, 0.6287], ["P", "1a", 0.5502, 0.2395, 0.4453], ["P", "1a", 0.5421, 0.4611, 0.2213], ["P", "1a", 0.9462, 0.3418, 0.7518], ["P", "1a", 0.9514, 0.7648, 0.3185], ["O", "1a", 0.0853, 0.5417, 0.8075], ["O", "1a", 0.0836, 0.8018, 0.5171], ["O", "1a", 0.1137, 0.7792, 0.217], ["O", "1a", 0.1069, 0.2405, 0.7665], ["O", "1a", 0.3594, 0.7055, 0.6897], ["O", "1a", 0.3773, 0.0192, 0.7814], ["O", "1a", 0.418, 0.8023, 0.006], ["O", "1a", 0.3958, 0.5715, 0.2143], ["O", "1a", 0.4077, 0.23, 0.5644], ["O", "1a", 0.4887, 0.5258, 0.8533], ["O", "1a", 0.4975, 0.0887, 0.2916], ["O", "1a", 0.5066, 0.8895, 0.5271], ["O", "1a", 0.4813, 0.3046, 0.0656], ["O", "1a", 0.5387, 0.4022, 0.3866], ["O", "1a", 0.7803, 0.3189, 0.8515], ["O", "1a", 0.7995, 0.8718, 0.3101], ["O", "1a", 0.8066, 0.5642, 0.266], ["O", "1a", 0.8165, 0.299, 0.5544]], "relaxed_in": "r²SCAN+U (U = 1 eV on V)", "starting_structure": "a guess, made by putting other elements into another crystal's structure, with its cell estimated from like compounds, by learned potentials and a fit to DFT's volumes"}, "ground_state": {"method": "r²SCAN+U", "program": "our DFT code", "energy_above_hull_meV_per_atom": 0, "magnetic_order": "ferromagnetic", "kind_of_order_is_decided_in_this_method": false}, "notes_on_the_results": {"notes": ["What a shell has below the lowest energy that is counted, as in the 2s bands of N, O and F, is left out, so its count can be short. That limit may run through a band here, so the marks and centres of P 3p may depend on it.", "The remaining notes are on the crystal's structure and ground state.", "The magnetic order is undecided, since the lowest states are too close to rank with confidence.", "The electrons with a U may settle in several states, and this is the lowest that a search found in this cell."]}, "run_times": {"this_property": ["Our DFT code, r²SCAN+U single point with density of states (27 atoms, 80 k-points, 490-point k-mesh for the density of states, spin-polarised): 7.1 min on 16 vCPUs (AMD EPYC)."]}}